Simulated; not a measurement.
{"formula": "KCuFeCl5", "space_group": "C2/c", "property": "magnetic ground state among collinear orders", "method": {"name": "r²SCAN+U+rVV10 (U = 2.5 eV on Fe)", "program": "dft", "known_error": "On oxides and halides with a U in our tests, it told rightly whether a magnet has a net moment or is an antiferromagnet in 158 of 184, missed measured ordered moments by 0.3 μB on average, and gave an order to 10 of 11 that really have none. Its competing phases and elements may have used any of our builds. Put on one zero, their energies agreed within 0.13 meV per atom in nine of ten, but about one magnetic run in fifty ended in another state."}, "notes": ["The moments are spins alone, and a site's is that within a sphere whose radius is about 0.4 of its atom's shortest bond.", "A label such as Cl1 counts that element's sites, in the structure's order.", "r²SCAN binds monovalent Cu in halides too weakly against divalent Cu and the metal, by 0.3 to 0.5 eV for each Cu atom in our tests against measurement. So it makes the real CuCl, CuBr and CuI unstable, and halides with less Cu too stable."], "caution": "Some of these results are doubtful; see the notes after them.", "values": {"magnetic_order": "ferromagnetic", "kind_of_order_is_decided_in_this_method": false, "net_moment_μB_per_formula_unit": 5.0, "magnetisation_T": 0.3, "site_moments_μB": {"Cu": 0.51, "Fe": 3.59, "Cl1": 0.12, "Cl2": 0.12, "Cl3": 0.07}, "list_of_orders": [{"order": "parallel spins", "energy_meV_per_magnetic_atom": 0}, {"order": "spins opposed in none of the Cu–Fe pairs at 4.03 Å, none of the Cu–Cu pairs at 4.24 Å, half of the Cu–Fe pairs at 4.72 Å and half of the Fe–Fe pairs at 5.17 Å", "energy_meV_per_magnetic_atom": 0.4}, {"order": "spins opposed in 1/4 of the Cu–Fe pairs at 4.03 Å, half of the Cu–Cu pairs at 4.24 Å, 1/4 of the Cu–Fe pairs at 4.72 Å and half of the Fe–Fe pairs at 5.17 Å", "energy_meV_per_magnetic_atom": 10.0}, {"order": "spins opposed in all of the Cu–Fe pairs at 4.03 Å, none of the Cu–Cu pairs at 4.24 Å, half of the Cu–Fe pairs at 4.72 Å and half of the Fe–Fe pairs at 5.17 Å", "energy_meV_per_magnetic_atom": 66}, {"order": "Cu opposed to Fe (spins opposed in all of the Cu–Fe pairs at 4.03 Å, none of the Cu–Cu pairs at 4.24 Å, all of the Cu–Fe pairs at 4.72 Å and none of the Fe–Fe pairs at 5.17 Å)", "energy_meV_per_magnetic_atom": 66}]}, "structure": {"cell": {"a": 8.625, "b": 11.256, "c": 8.481, "beta": 108.15}, "sites": [["K", "4e", 0, 0.353, 0.25], ["Cu", "4a", 0, 0, 0], ["Fe", "4e", 0, 0.6956, 0.25], ["Cl", "4e", 0, 0.0738, 0.25], ["Cl", "8f", 0.1226, 0.1809, 0.6085], ["Cl", "8f", 0.172, 0.4162, 0.9528]], "relaxed_in": "r²SCAN+U+rVV10 (U = 2.5 eV on Fe)", "starting_structure": "a calculated one from the Alexandria database"}, "ground_state": {"method": "r²SCAN+U+rVV10", "program": "dft", "energy_above_hull_meV_per_atom": 49}, "notes_on_the_results": {"notes": ["By their coarse meshes of k-points, the list's energies can be several meV off.", "The magnetic order is undecided, since the lowest states are too close to rank with confidence. One of them has opposed spins and no net moment, and the values are for another.", "This is the lowest state found from 20 collinear starts. The list's distances and energies, per Cu or Fe atom, are from rougher runs with fewer k-points, on the structure relaxed from parallel spins. With the full k-points, and relaxed only where that promised a gain, the best other state lies 0.4 meV per Cu or Fe atom higher. The gap depends on the order: in r²SCAN+U+rVV10 and on the same k-points, another state, with opposed spins and no net moment, has a gap that is 0.10 eV wider. The list leaves out further states, from +10.1 up. In the list, the state at +66 is a metal.", "The electrons with a U may settle in several states, and this is the lowest that a search found in this cell.", "The crystal has moments on Cu, which has no U, and in our tests on such compounds the gap in r²SCAN+U+rVV10 was typically a third of HSE06's."]}}